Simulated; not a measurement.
{"formula": "Y4Ge5Si2", "space_group": "P2/m", "property": "plasma frequency and Fermi velocity", "method": {"name": "r²SCAN", "program": "The DFT code and BoltzTraP2 26.3.1", "known_error": "In our tests on 28 metals, its plasma frequencies missed the measured ones by 13% in the median and were mostly too high, most of all in the magnets Fe and FeSn, at 1.7 and 2.6 times the measured."}, "notes": ["BoltzTraP2 interpolated the bands from 1836 irreducible k-points. The sums over the Fermi surface are at 300 K, without spin–orbit coupling. The plasma frequency is Drude's, unscreened. All electrons are taken to have one mean free path λ, which isn't calculated. Correlations that make electrons heavier are left out."], "values": {"plasma_frequency_eV": 3.64, "rms_fermi_velocity_1e5_m_per_s": 6.19, "resistivity_times_mean_free_path_1e-16_ohm_m2": 24.6, "lowest_plasma_frequency_eV": 2.78, "highest_plasma_frequency_eV": 4.56, "resistivity_times_mean_free_path_along_best_axis_1e-16_ohm_m2": 16.7, "resistivity_times_mean_free_path_along_worst_axis_1e-16_ohm_m2": 37.7}, "structure": {"cell": {"a": 6.901, "b": 4.147, "c": 8.023, "beta": 92.69}, "sites": [["Y", "2m", 0.2548, 0, 0.6122], ["Y", "2m", 0.2677, 0, 0.1293], ["Ge", "1b", 0, 0.5, 0], ["Ge", "2n", 0.0576, 0.5, 0.3441], ["Ge", "2n", 0.3749, 0.5, 0.8744], ["Si", "2n", 0.4112, 0.5, 0.3726]], "relaxed_in": "r²SCAN", "starting_structure": "a calculated one from the Alexandria database"}, "ground_state": {"method": "r²SCAN", "program": "dft", "energy_above_hull_meV_per_atom": 22, "magnetic_order": "none"}, "notes_on_the_results": {"notes": ["The plasma frequency is 4.56 eV at 7° from [10−1], 3.34 at 16° from [101] and 2.78 along b, with a root mean square of 3.64. On their own k-mesh, these sums have 0.28 states per eV and atom at the Fermi level.", "The resistivity times λ is 16.7 × 10⁻¹⁶ Ω m² at 7° from [10−1], 28.2 at 15° from [101] and 37.7 along b, with a harmonic mean of 24.6."]}, "run_times": {"this_property": ["r²SCAN single point with band energies, 7 runs (11 atoms, 200 k-points): from 11 s (bands at 95 k-points) to 43 s (bands at 1,836 k-points) on 16 vCPUs (AMD EPYC), summing to 2.4 min.", "BoltzTraP2, band interpolation and Boltzmann transport, 4 runs (11 atoms): from 5 s (5 bands, 95 irreducible k-points) to 18 s (5 bands, 1,836 irreducible k-points) on 4 vCPUs (AMD EPYC), summing to 36 s.", "Together these used 41 vCPU-minutes."]}}